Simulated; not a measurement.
{"formula": "MnAgZn6", "space_group": "P4/mmm", "property": "magnetic ground state among collinear orders", "method": {"name": "r²SCAN", "program": "dft", "known_error": "On metals of V to Ni other than oxides and halides in our tests, it told rightly whether a magnet has a net moment or is an antiferromagnet in 82 of 96, made strong magnets' net moments 14% too large on average, and gave moments to 13 of 22 that have no magnetic order. Its competing phases and elements may have used any of our builds. Put on one zero, their energies agreed within 0.13 meV per atom in nine of ten, but about one magnetic run in fifty ended in another state."}, "notes": ["The moments are spins alone, and a site's is that within a sphere whose radius is about 0.4 of its atom's shortest bond.", "A label such as Zn1 counts that element's sites, in the structure's order.", "Moments that are too large can reverse the polarisation's sign, as they do in iron.", "In our tests r²SCAN made most magnetic metals' net moments too large, a few by over half. A weak moment can be several times too large, and even a large one may not be real."], "caution": "Some of these results are doubtful; see the notes after them.", "structure": {"cell": {"a": 3.972, "c": 7.282}, "sites": [["Mn", "1a", 0, 0, 0], ["Ag", "1b", 0, 0, 0.5], ["Zn", "1c", 0.5, 0.5, 0], ["Zn", "1d", 0.5, 0.5, 0.5], ["Zn", "4i", 0, 0.5, 0.2432]], "relaxed_in": "r²SCAN", "starting_structure": "a calculated one from the Alexandria database"}, "values": {"magnetic_order": "ferromagnetic", "kind_of_order_is_decided_in_this_method": true, "net_moment_μB_per_formula_unit": 3.48, "magnetisation_T": 0.35, "site_moments_μB": {"Mn": 3.58, "Zn1": -0.06, "Zn3": -0.03}, "spin_polarisation_at_fermi_level_percent": -27, "list_of_orders": [{"order": "spins opposed in all of the Mn–Mn pairs at 3.97 Å and none at 7.28 Å", "energy_meV_per_magnetic_atom": -4.0}, {"order": "parallel spins", "energy_meV_per_magnetic_atom": 0}, {"order": "spins opposed in none of the Mn–Mn pairs at 3.97 Å and half at 7.28 Å", "energy_meV_per_magnetic_atom": 17.8}, {"order": "spins opposed in none of the Mn–Mn pairs at 3.97 Å and all at 7.28 Å", "energy_meV_per_magnetic_atom": 23}]}, "ground_state": {"method": "r²SCAN", "program": "dft", "energy_above_hull_meV_per_atom": 28}, "notes_on_the_results": {"notes": ["By their coarse meshes of k-points, the list's energies can be several meV off.", "The polarisation is averaged over about 0.1 eV, and is negative since it favours the minority spin.", "This is the lowest state found from seven collinear starts. The list's distances and energies, per Mn, are from rougher runs with fewer k-points, on the structure relaxed from parallel spins. With the two compared states relaxed and with the full k-points, the best other state lies 6.7 meV per Mn higher. The list leaves out further states, from +69 up."]}}